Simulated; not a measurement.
{"formula": "Sm3Co6Sn5", "space_group": "Immm", "property": "Mössbauer parameters", "of": {"nucleus": "119Sn"}, "method": {"name": "r²SCAN", "program": "our DFT code", "known_error": "In our tests its isomer shifts missed 27 measured ones by 0.12 mm/s on average, and its splittings were typically a quarter off, and too large for tin(II)."}, "notes": ["The parameters are for atoms at rest. Velocities are for the γ ray of 23.87 keV. The splitting has the sign of eQVzz, for the excited level's tabulated quadrupole moment Q of −132 mb (Stone, IAEA, INDC(NDS)-0833, 2021). A site's number counts its element's sites in the structure's order.", "The hyperfine field rests on the calculated magnetic order, leaves out its orbital and dipolar parts, and isn't given as a value. At Sb in Pd₂MnSb it was 15% too large (Phys. Rev. C 13, OSTI 7362589).", "The isomer shift is against CaSnO₃ or SnO₂, from the density at the nucleus by a straight line that is fitted to the measured shifts of 27 sites. How well it ranks similar crystals hasn't been tested. Any hyperfine field from the 4f moments of Sm is left out.", "Spin–orbit coupling is left out, which can move the gradients at and beside Sn. In our tests it moved some heavy elements' by next to nothing, and Bi's in Bi₂Se₃ by over half.", "The gradients are those of the magnetic state, whose order, uneven filling of the orbitals or slight distortion can give a site a gradient or an asymmetry that the structure's symmetry forbids.", "The remaining notes are on the crystal's structure and ground state.", "Sm is calculated as trivalent, with its 4f electrons held in the core, so their moment and levels are left out. Its PAW file is pslibrary's, regenerated with an added f projector that was set by agreement with VASP.", "r²SCAN puts the magnetic metals Cr, Fe and Co too low in energy beside many of their compounds, so one that has been made can seem unstable, most of all where that element is among its competing phases.", "The ground state's values with spin–orbit coupling are our DFT code's without it, plus the changes that VASP finds in r²SCAN, since our DFT code can't add it with our PAW files that hold 4f electrons in the core.", "r²SCAN can give a metal moments that are too large, or that the real one lacks, and can choose the wrong order."], "structure": {"cell": {"a": 4.268, "b": 9.911, "c": 12.644}, "sites": [["Sm", "2a", 0, 0, 0], ["Sm", "4i", 0, 0, 0.317], ["Co", "4h", 0, 0.207, 0.5], ["Co", "8l", 0, 0.2747, 0.1069], ["Sn", "2d", 0.5, 0, 0.5], ["Sn", "8l", 0, 0.3426, 0.3228]], "relaxed_in": "r²SCAN", "starting_structure": "a calculated one from the Materials Project"}, "values": {"sites": {"Sn1": {"isomer_shift_mm_per_s": 1.57, "quadrupole_splitting_mm_per_s": -0.81, "Vzz_1e21_V_per_m2": 9.26, "asymmetry": 0.56, "Vzz_axis": "along a", "contact_hyperfine_field_T": null}, "Sn2": {"isomer_shift_mm_per_s": 1.78, "quadrupole_splitting_mm_per_s": -1.72, "Vzz_1e21_V_per_m2": 20.8, "asymmetry": 0.07, "Vzz_axis": "at 77° to its shortest bond (to Co)", "contact_hyperfine_field_T": null}}, "mean_isomer_shift_mm_per_s": 1.74}, "ground_state": {"method": "r²SCAN", "program": "our DFT code", "energy_above_hull_meV_per_atom": 83, "magnetic_order_without_4f_moments": "antiferromagnetic"}, "notes_on_the_results": {"notes": ["At Sn1 the calculation gives a contact hyperfine field of size 17.4 T.", "At Sn2 the calculation gives a contact hyperfine field of size 6.3 T.", "By Löwdin's projections, Sn1's valence shell holds 1.36 s and 3.25 p electrons, of which the p orbital along the axis of Vzz holds 1.05 electrons, and the two across it 1.10 each on average; Sn2's valence shell holds 1.41 s and 3.07 p electrons, of which the p orbital along the axis of Vzz holds 0.88 electrons, and the two across it 1.09 each on average. These counts move charge from anions to cations, so they compare only between sites with like neighbours, and to about 0.03 electron. In our tests such counts followed large changes of a gradient, but not always those of about 10%. In a few test crystals an s electron was worth about +3.6 mm/s of shift, and a p electron −0.4."]}, "run_times": {"this_property": ["Our DFT code, r²SCAN single point with electric field gradients, 2 runs (28 atoms, spin-polarised): 2.1 min (120 k-points) and 3.0 min (192 k-points) on 16 vCPUs (AMD EPYC).", "Our DFT code, r²SCAN single point (28 atoms, 162 k-points, spin-polarised): 3.7 min on 16 vCPUs (AMD EPYC).", "Together these used 2.4 vCPU-hours."]}}